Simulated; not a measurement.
{"formula": "LaYNi2B2N2", "space_group": "P4mm", "property": "plasma frequency and Fermi velocity", "method": {"name": "r²SCAN", "program": "The DFT code and BoltzTraP2 26.3.1", "known_error": "In our tests on 28 metals, its plasma frequencies missed the measured ones by 13% in the median and were mostly too high, most of all in the magnets Fe and FeSn, at 1.7 and 2.6 times the measured."}, "notes": ["BoltzTraP2 interpolated the bands from 495 irreducible k-points. The sums over the Fermi surface are at 300 K, without spin–orbit coupling. The plasma frequency is Drude's, unscreened. All electrons are taken to have one mean free path λ, which isn't calculated. Correlations that make electrons heavier are left out."], "structure": {"cell": {"a": 3.594, "c": 7.582}, "sites": [["La", "1a", 0, 0, 0], ["Y", "1b", 0.5, 0.5, 0.3428], ["Ni", "2c", 0.5, 0, 0.6682], ["B", "1a", 0, 0, 0.5187], ["B", "1b", 0.5, 0.5, 0.8273], ["N", "1a", 0, 0, 0.3278], ["N", "1b", 0.5, 0.5, 0.0208]], "relaxed_in": "r²SCAN", "starting_structure": "a calculated one from the Open Quantum Materials Database"}, "values": {"plasma_frequency_eV": 4.43, "rms_fermi_velocity_1e5_m_per_s": 4.68, "resistivity_times_mean_free_path_1e-16_ohm_m2": 12.4, "lowest_plasma_frequency_eV": 4.38, "highest_plasma_frequency_eV": 4.46, "resistivity_times_mean_free_path_along_best_axis_1e-16_ohm_m2": 12.2, "resistivity_times_mean_free_path_along_worst_axis_1e-16_ohm_m2": 12.9}, "ground_state": {"method": "r²SCAN", "program": "dft", "energy_above_hull_meV_per_atom": 44, "magnetic_order": "none"}, "notes_on_the_results": {"notes": ["The plasma frequency is 4.46 eV in the ab plane and 4.38 along c, with a root mean square of 4.43. On their own k-mesh, these sums have 0.42 states per eV and atom at the Fermi level.", "The resistivity times λ is 12.2 × 10⁻¹⁶ Ω m² in the ab plane and 12.9 along c, with a harmonic mean of 12.4."]}, "run_times": {"this_property": ["r²SCAN single point with band energies, 2 runs (8 atoms, 432 k-points): 18 s (bands at 84 k-points) and 25 s (bands at 195 k-points) on 4 vCPUs (AMD EPYC).", "r²SCAN single point with band energies, 3 runs (8 atoms, 432 k-points): from 12 s to 15 s (both of those: bands at 320 k-points) on 16 vCPUs (AMD EPYC), summing to 40 s.", "BoltzTraP2, band interpolation and Boltzmann transport, 3 runs (8 atoms, 5 bands): from 6 s (195 irreducible k-points) to 8 s (495 irreducible k-points) on 4 vCPUs (AMD EPYC), summing to 21 s.", "Together these used 15 vCPU-minutes."]}}